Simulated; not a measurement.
{"formula": "K3Tb2ErO6", "space_group": "C2/m", "property": "band gap", "method": {"name": "HSE06, without phonons or spin–orbit coupling", "program": "our DFT code", "known_error": "In our tests on crystals other than halides to which it gave 4 to 6 eV, HSE06 missed 14 measured band gaps by 0.4 eV on average, nearly always too narrow, and 28 edges of absorption by as much, either way."}, "notes": ["Real 4f levels can lie within the gap, and absorb light below it.", "Coordinates of k are in the reciprocal axes of the conventional cell.", "The remaining notes are on the crystal's structure and ground state.", "Tb and Er are calculated as trivalent, with their 4f electrons held in the core, so those moments and levels are left out. Their PAW files are pslibrary's, regenerated with an added f projector that was set by agreement with VASP."], "values": {"band_gap_eV": 5.52, "gap_type": "indirect", "valence_top_at": "Γ", "conduction_bottom_at": "zone-boundary point k = (0, 1, 0)", "least_direct_gap_eV": 5.64, "least_direct_gap_at": "Γ"}, "structure": {"cell": {"a": 5.984, "b": 10.364, "c": 6.508, "beta": 107.84}, "sites": [["K", "2a", 0, 0, 0], ["K", "4g", 0, 0.3339, 0], ["Tb", "4h", 0, 0.1667, 0.5], ["Er", "2d", 0, 0.5, 0.5], ["O", "4i", 0.2332, 0, 0.6862], ["O", "8j", 0.2265, 0.3356, 0.6864]], "relaxed_in": "r²SCAN", "starting_structure": "a calculated one from the Alexandria database"}, "ground_state": {"method": "r²SCAN", "program": "our DFT code", "energy_above_hull_meV_per_atom": 1, "band_gap_eV": 4.47, "magnetic_order_without_4f_moments": "none"}, "notes_on_the_results": {"notes": ["The remaining notes are on the crystal's structure and ground state.", "Tb's filled 4f level can really lie above the anions' bands, and narrow the gap greatly. Tb₂O₃'s measured optical gap is 3.8 eV (quoted by Gillen et al., arXiv:1208.0503), while in our test HSE06 gave 5.1 with Tb's 4f shell frozen."]}, "run_times": {"this_property": ["Our DFT code, HSE06 single point with band energies (12 atoms, 30 k-points, bands at 6 k-points): 49 s on 16 vCPUs (Intel Xeon)."]}}